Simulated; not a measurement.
{"property": "capture of carriers at a defect's level", "host": "4H-SiC", "formula": "SiC", "space_group": "P6_3mc", "defect": "Sc on a site of Si next to Si on a site of C", "symbol": "Sc_Si–Si_C", "level": "(+1/0)", "lies_on": "the hexagonal site of C and the quasi-cubic site of Si", "method": "Every value is calculated by DFT, and not measured, in our plane-wave PAW DFT code. Each is under its method's name: the screened hybrid HSE06; DD-r²SCAN, which is r²SCAN with a share of 1/ε∞ = 0.151 of unscreened exact exchange; the middle-range hybrid HISS; or plain r²SCAN, whose gap is too narrow. The cell has 160 sites, on r²SCAN's lattice, with a shifted 2×2×2 k-mesh and smooth cutoffs centred on 390 eV (HSE06, DD-r²SCAN, HISS and r²SCAN). Each charge's start came from a search of many sites, shapes and spins in r²SCAN and HSE06, on an earlier build. HSE06 relaxed those starts. To find two states that a downhill path joins, one charge's structure is then given the other charge and relaxed. Each method relaxed both states at those spins, and followed each along the line through the minima, with closed shells kept unpolarised. Lower electronic states were searched for at both minima's structures, and not at the other points. The points take a looser SCF tolerance than the default, which moved a test's energy by under 0.2 meV. Where the carrier leaves its orbital on the defect, the difference of the two curves is extended as a straight line. Levels have Kumagai and Oba's correction (Phys. Rev. B 89, 195205), and count from that method's own band edges. The ions beyond the cell are added, as a second vibration that a point charge displaces, to the relaxation energies, Huang–Rhys factors, light, barriers and cross-sections. Cross-sections follow Alkauskas, Yan and Van de Walle (Phys. Rev. B 90, 075202), on each method's anharmonic curves. All take HSE06's electron–phonon coupling with the bands within 26 meV of the edge, uncorrected for the cell's charge, and a point charge's Sommerfeld factor at HSE06's harmonic mean mass. That analysis is by our own code. There is no spin–orbit coupling, dispersion term, vibrational entropy or narrowing of the gap by vibrations.", "lab_check": {"result": "This kind missed most of the marks that were set before it was compared with measurements. Only its levels passed. The figures are HSE06's, mostly for Si, Ge and GaN, and no gate oxide or silicon nitride was checked.", "levels": "Passed in HSE06 and DD-r²SCAN, and missed in the other two. 55 of 57 were found, and missed by 0.13 eV on average (10% of the gap), and by up to 0.67. DD-r²SCAN's missed by 0.13, HISS's by 0.18 and r²SCAN's by 0.28. Differences within a host missed by 0.14 eV, which is 90% of their mean size, though those over 0.2 eV had the right sign in 93% of pairs. The only three in oxides (Ga₂O₃ and ZnO) were all about 0.4 eV too shallow (34 to 71% of their depth). HSE06's gaps of GaN and AlN are 8% too narrow, and the other hybrids' 5 to 16% too wide. Oxides' gaps may be further off.", "relaxation_energies": "Missed. 20 were too large by 0.17 eV on average (53% of the measured mean), as an offset and not a factor, and the other hybrids' were larger still. In GaN about 0.07 eV of that comes from how the measured ones are defined. Changes within a host were good to 28%, and those over 0.1 eV had the right sign in 96% of pairs. Ten phonon energies were 37% too low, largely as they leave out the ions beyond the cell.", "light": "Missed. All 16 energies were too low, by 0.45 eV on average (17%; DD-r²SCAN's missed by 12% and HISS's by 11%) and by up to 1.3 in ZnO, though changes over 0.2 eV within a host all had the right sign. Ten widths in GaN were within 11% on average, but their order was unreliable.", "cross_sections": "Missed badly. 30 of 44 got a value. The 16 that release under three times their relaxation energy were off by a median factor of 10, and by up to 10⁵. The other 14 were off by a median factor of about 6,000, and by up to 10¹⁰ or more, nearly all too low, as were all 7 at attractive centres.", "barriers": "Missed. The cross-sections' own had a value for only 11, which missed by 0.02 eV on average, or as much as their size. Of the 16 classical barriers on the curves, 8 were under 0.1 eV, and the rest were 0.12 to 2.3 eV. So a high barrier or a small cross-section here doesn't show that the real capture is slow."}, "known_error": "A random sample, of 69 levels of 25 defects, was repeated in HSE06 in a cell about twice as large, at one k-point. In gaps over 2 eV the levels moved by 0.3% of the gap on average, the relaxation energies by 1.5% of their mean and the barriers by 5% of theirs. In narrower gaps those were 1.3%, 7% and 27%, the last mostly in a few cases. Cross-sections typically moved under twofold, but at worst by over 10⁵ (in Ge). By the later, fuller set of those repeats, about one in nine distances between the minima, and one in seven Huang–Rhys factors, moved by 10% or more. Searching 26 crossings in all coordinates changed their barriers by about 20% of their mean, and lowered 5 by over 0.1 eV. In a small cell, VASP's HSE06 repeated 172 sums of the two relaxation energies to 0.3% of their mean in the wider gaps, and to 0.5% in the narrower. In one more it ended in another electronic state, and was 55% higher. A barrier that rests on an extended curve is rough. Searching 61 defects again, with three times the random moves, found a lower state at 7 of their 183 stable charges (4%).", "definitions": "Q is the mass-weighted distance along the straight line from the higher charge's minimum (x = 0) to the lower's (x = 1). A charge's relaxation energy is its energy at the other's structure above its own minimum. Its phonon energy is from the cell's curvature along Q about that minimum, and its Huang–Rhys factor counts the phonons in its relaxation. A barrier on the curves is the least classical energy at which the two states meet, with the carrier at its band's edge. Tunnelling or a crossing off the line can make a real activation energy far lower, and a repulsive centre's field adds to it. Marcus's is (released − λ)²/4λ, for the mean relaxation energy λ, where the two are within twofold. A capture is inverted if it releases more than the final charge's relaxation energy. Light's energies are vertical ones, between the level and that band's edge. They're given where they lie in the gap and both charges keep the carrier on the defect, and don't show that it glows. A width is at half height, for a Gaussian. It takes one vibration along the line for all those in the cell, and so is narrower than they would give wherever soft and stiff ones both take part. A cross-section is for direct capture by many phonons alone, into one final structure, and is the coefficient over √(3kT/m), with the density-of-states mass. It leaves out capture through excited or hydrogen-like states, other vibrations, Auger capture and light, so a real one can be far larger. The carrier is taken to be in its band, though many oxides trap holes by themselves. A host's atom between the sites, with an empty site beside it, has sometimes just swung aside by about 1 Å, with its bonds whole. A small v is a vacancy.", "notes_with_values_in_HSE06_unless_they_name_another_method": ["Some of these results are doubtful; see the notes after them."], "band_gap_eV": {"HSE06": 3.14, "DD-r²SCAN": 3.5, "HISS": 3.68, "r²SCAN": 2.61}, "level_above_valence_band_eV": {"HSE06": 1.41, "DD-r²SCAN": 1.43, "HISS": 1.59, "r²SCAN": 0.93}, "distance_between_the_minima_u½Å": {"HSE06": 10.11, "DD-r²SCAN": 9.83, "HISS": 9.41, "r²SCAN": 10.06}, "longest_move_of_an_atom_Å": {"HSE06": 1.16, "DD-r²SCAN": 1.13, "HISS": 1.07, "r²SCAN": 1.15}, "part_of_each_relaxation_energy_from_ions_beyond_the_cell_eV": 0.09, "states": [{"charge": 1, "net_spin_μB": 0, "structure_in_HSE06": "One Sc lies on a 4-fold site of Si, with 3 C at 2.12 to 2.17 Å and 1 Si at 2.59 Å. One Si lies between the sites, with 2 C at 2.01 to 2.46 Å, 3 Si at 2.11 to 2.22 Å and 1 Sc at 2.59 Å. Those two atoms are 2.59 Å apart.", "relaxation_energy_eV": {"HSE06": 1.26, "DD-r²SCAN": 1.26, "HISS": 1.46, "r²SCAN": 1.02}, "phonon_energy_meV": {"HSE06": 31, "DD-r²SCAN": 31, "HISS": 32, "r²SCAN": 31}, "Huang_Rhys_factor": {"HSE06": 38.0, "DD-r²SCAN": 38.0, "HISS": 43.0, "r²SCAN": 31.0}}, {"charge": 0, "net_spin_μB": 1, "structure_in_HSE06": "One Sc lies 0.84 Å from a 4-fold site of Si, with 6 C at 2.07 to 2.87 Å and 4 Si at 2.53 to 2.58 Å. One Si lies on a 4-fold site of C, with 3 Si at 2.18 to 2.20 Å and 1 Sc at 2.53 Å. Those two atoms are 2.53 Å apart.", "relaxation_energy_eV": {"HSE06": 0.97, "DD-r²SCAN": 1.06, "HISS": 1.16, "r²SCAN": 0.99}, "phonon_energy_meV": {"HSE06": 24, "DD-r²SCAN": 24, "HISS": 24, "r²SCAN": 24}, "Huang_Rhys_factor": {"HSE06": 37.0, "DD-r²SCAN": 41.0, "HISS": 46.0, "r²SCAN": 38.0}}], "electron_capture": {"reaction": "Sc_Si–Si_C(+1) + e⁻ → Sc_Si–Si_C(0)", "centre": "attractive", "energy_released_eV": {"HSE06": 1.73, "DD-r²SCAN": 2.08, "HISS": 2.09, "r²SCAN": 1.68}, "barrier_on_the_curves_eV": {"HSE06": "not found, as the level stops moving", "DD-r²SCAN": "not found, as the level stops moving", "HISS": "not found, as the level stops moving", "r²SCAN": "not found, as the level stops moving"}, "Marcus's_barrier_eV": {"HSE06": 0.08, "DD-r²SCAN": 0.18, "HISS": 0.12, "r²SCAN": 0.11}, "emitted_light_eV": {"HSE06": 0.75, "DD-r²SCAN": 1.01, "HISS": 0.92, "r²SCAN": 0.69}, "its_width_at_0_K_eV": {"HSE06": 0.25, "DD-r²SCAN": 0.26, "HISS": 0.26, "r²SCAN": 0.25}, "absorbed_light_that_frees_the_carrier_eV": {"HSE06": 2.98, "DD-r²SCAN": 3.34, "HISS": 3.55}, "no_cross_section": "The curves give none."}, "hole_capture": {"reaction": "Sc_Si–Si_C(0) + h⁺ → Sc_Si–Si_C(+1)", "centre": "neutral", "energy_released_eV": {"HSE06": 1.41, "DD-r²SCAN": 1.43, "HISS": 1.59, "r²SCAN": 0.93}, "barrier_on_the_curves_eV": {"HSE06": 0.05, "DD-r²SCAN": 0.06, "HISS": 0.04, "r²SCAN": 0.02}, "Marcus's_barrier_eV": {"HSE06": 0.02, "DD-r²SCAN": 0.01, "HISS": 0.02, "r²SCAN": 0.0}, "emitted_light_eV": {"HSE06": 0.16, "DD-r²SCAN": 0.16, "HISS": 0.13}, "absorbed_light_that_frees_the_carrier_eV": {"HSE06": 2.39, "DD-r²SCAN": 2.49, "HISS": 2.76, "r²SCAN": 1.92}, "doubts_on_the_cross_section": "A value over 2.6e-14 cm² passes what s-wave scattering allows at 300 K, so it only shows that the capture is very fast.", "direct_multiphonon_cross_section_at_300_K_cm²": {"HSE06": 1.5e-14, "DD-r²SCAN": 1.1e-14, "HISS": 1.2e-14, "r²SCAN": 4.4e-14}, "its_range_among_the_hybrids_in_decades": 0.1, "in_HSE06": {"coupling_eV_per_u½Å": 0.0071, "coupling_taken_at": "Sc_Si–Si_C(+1)", "Sommerfeld_factor_at_300_K": 1.0, "coefficient_at_300_K_cm³_per_s": 1.4e-07, "cross_section_cm²": {"150 K": 2.5e-14, "450 K": 1.1e-14}, "its_activation_energy_near_300_K_eV": -0.02}}, "agreement_between_methods": {"the_level_lies": {"in the gap's lower half": "HSE06, DD-r²SCAN, HISS and r²SCAN"}, "the_electron's_capture_is": {"inverted": "HSE06, DD-r²SCAN, HISS and r²SCAN"}, "the_hole's_capture_is": {"inverted": "HSE06, DD-r²SCAN and HISS", "not inverted": "r²SCAN"}, "range_of_λ_among_the_hybrids_as_percent_of_its_mean": 16}, "atoms_in_HSE06": {"orbital_that_takes_the_carrier": "By Löwdin's projections at x = 0.5 and one k-point, which can make like atoms differ, it has 39% on Si1 (mostly p), 22% on Sc1 (mostly d) and 10% on C1 (mostly p), and 3% on the half of the atoms that is furthest from the defect.", "bonds_and_near_distances_that_change_most_Å_from_+1_to_0": ["C1–Si1 2.013 → 3.226", "C7–Sc1 3.873 → 2.865", "C6–Sc1 3.861 → 2.863", "C5–Sc1 3.811 → 2.868", "Si6–Sc1 3.334 → 2.584", "Si5–Sc1 3.307 → 2.579"], "columns": "atom | place at x = 0, in Å from the defect's middle | move to x = 1, in Å | moments at x = 0 and 1, in μB", "nearest_atoms": ["Sc1 | -0.07 1.25 0.32 | 0.01 1.00 0.45 | 0.00 0.23", "Si1 | 0.07 -1.25 -0.32 | -0.14 1.12 0.25 | 0.00 0.35", "C1 | 1.34 -2.80 -0.16 | 0.14 -0.15 0.03 | 0.00 0.03", "Si2 | 1.87 -1.07 0.75 | -0.19 -0.16 -0.15 | 0.00 0.03", "C2 | 1.62 2.43 -0.18 | 0.11 0.04 -0.08 | 0.00 0.03", "C3 | -1.76 2.46 -0.19 | -0.09 0.01 -0.07 | 0.00 0.04", "C4 | -0.06 1.45 2.48 | 0.00 -0.03 0.19 | 0.00 0.03", "Si3 | -1.88 -1.27 0.66 | 0.06 0.01 -0.07 | 0.00 0.03", "Si4 | -0.06 -0.32 -2.33 | -0.01 0.07 0.07 | 0.00 0.03", "Si5 | -1.62 4.17 0.49 | -0.09 0.03 -0.06 | 0.00 0.01", "Si6 | -0.07 3.24 3.00 | 0.01 0.00 0.15 | 0.00 0.01", "C5 | -0.07 5.04 -0.13 | 0.01 -0.07 -0.01 | 0.00 0.01", "C6 | 1.47 4.14 2.38 | -0.01 -0.05 -0.02 | 0.00 0.00", "C7 | -1.61 4.15 2.38 | 0.02 -0.06 -0.02 | 0.00 0.00", "Si7 | 3.02 -3.80 0.52 | -0.01 -0.04 -0.02 | 0.00 0.01"]}, "curves_in_HSE06": {"columns": "x | Q in u½Å | the cell's energy in eV above its own minimum, of Sc_Si–Si_C(+1) | of Sc_Si–Si_C(0). Brackets mark a point that the curve leaves out, as one charge's electrons are changing their state there or before it, and a dash one that wasn't obtained.", "points": ["-0.38 | -3.82 | 2.639 | 3.579", "-0.29 | -2.95 | 1.435 | 2.412", "-0.20 | -2.06 | 0.633 | 1.625", "-0.12 | -1.22 | 0.201 | 1.178", "0.00 | 0.00 | 0.000 | 0.883", "0.10 | 1.01 | 0.103 | 0.818", "0.20 | 2.02 | 0.357 | 0.811", "0.30 | 3.03 | 0.683 | 0.803", "0.40 | 4.04 | 1.013 | 0.767", "0.50 | 5.06 | 1.288 | 0.688", "0.60 | 6.07 | 1.463 | 0.562", "0.70 | 7.08 | 1.512 | 0.395", "0.80 | 8.09 | 1.442 | 0.214", "0.90 | 9.10 | 1.302 | 0.064", "1.00 | 10.11 | 1.168 | 0.000", "1.15 | 11.68 | 1.178 | 0.211", "1.25 | 12.68 | 1.432 | 0.625", "1.37 | 13.84 | 2.034 | 1.413", "1.49 | 15.04 | 3.040 | 2.599"]}, "host_crystal": {"primitive_cell_Å": ["3.0779 0.0000 0.0000", "-1.5390 2.6655 0.0000", "0.0000 0.0000 10.0772"], "supercell_matrix": [[0, 4, 0], [2, -1, -1], [-5, -2, 0]], "nearest_image_Å": 12.3, "means_over_directions_in_r²SCAN": {"optical_permittivity": 6.64, "static_permittivity": 10.0, "mean_longitudinal_optical_phonon_meV": 121}, "masses_of_one_band_and_valley_in_HSE06": {"electron": {"density_of_states": 0.35, "harmonic_mean": 0.34}, "hole": {"density_of_states": 1.6, "harmonic_mean": 0.68}}}, "notes_on_the_results": {"notes_with_values_in_HSE06_unless_they_name_another_method": ["This Sc_Si–Si_C(0) lies 0.51 eV above the lowest that was found at that charge, which lies on the quasi-cubic site of C and the quasi-cubic site of Si. The level between the two charges' lowest states, which needs a change of site, is at 0.91 eV from the valence band's edge.", "In HSE06, DD-r²SCAN, HISS and r²SCAN the level stops moving along the line before it reaches the conduction band. An excited state, which an extended curve may follow, or other motions could still take it there, so this doesn't show that electrons are captured slowly.", "In HSE06, DD-r²SCAN, HISS and r²SCAN a curve has a hump between the minima, so the straight line is a poor path, and its barriers, phonon energies and cross-sections may be far off."]}, "run_times": ["HSE06 relaxation and search for lower electronic states in our DFT code, 4 runs (160 atoms): 22 to 30 s each on one H100.", "HSE06 in our DFT code: both charges' relaxations, the points of both curves, and the searches for lower electronic states (160 atoms): 287 s on one H100.", "HSE06 relaxation of the perfect supercell, and band edges in the primitive cell, in our DFT code (160 atoms): 12 s on one H200.", "HSE06 electron–phonon couplings with the band edges in our DFT code (160 atoms): 47 s on one H100.", "DD-r²SCAN in our DFT code: both charges' relaxations, the points of both curves, and the searches for lower electronic states (160 atoms): 360 s on one H100.", "DD-r²SCAN relaxation of the perfect supercell, and band edges in the primitive cell, in our DFT code (160 atoms): 15 s on one H100.", "HISS in our DFT code: both charges' relaxations, the points of both curves, and the searches for lower electronic states (160 atoms): 345 s on one H100.", "HISS relaxation of the perfect supercell, and band edges in the primitive cell, in our DFT code (160 atoms): 33 s on one H200.", "r²SCAN in our DFT code: both charges' relaxations, the points of both curves, and the searches for lower electronic states (160 atoms): 1,353 s on 32 vCPUs (Intel Xeon 6975P-C).", "r²SCAN relaxation of the perfect supercell, and band edges in the primitive cell, in our DFT code (160 atoms): 17 s on 32 vCPUs (AMD EPYC)."]}